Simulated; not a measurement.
{"formula": "AlSb", "space_group": "F-43m", "property": "relaxed structure and ground state", "method": {"name": "r²SCAN", "program": "dft", "spin_orbit_shift_from": {"band gap": "r²SCAN+SOC", "formation energy": "r²SCAN+SOC"}, "in_general": "The crystal is relaxed with density functional theory in a plane-wave PAW code, using r²SCAN, a meta-GGA functional, with spin. DFT starts from a learned potential's guess (PET-MAD or PET-OMat) where that lies near the starting structure, and from the starting structure too where the guess goes far. A few collinear magnetic orders are tried wherever a moment survives, and the relaxation keeps the starting symmetry unless such an order lowers it. All this is at 0 K, for perfectly ordered crystals, without zero-point energy, spin–orbit coupling, a Hubbard U or long-range dispersion forces."}, "structure": {"cell": {"a": 6.178}, "sites": [["Al", "4a", 0, 0, 0], ["Sb", "4c", 0.25, 0.25, 0.25]], "relaxed_in": "r²SCAN", "starting_structure": "a measured one from the Crystallography Open Database", "before_relaxation": {"space_group": "F-43m", "cell": {"a": 6.126}, "sites": [["Al", "4a", 0, 0, 0], ["Sb", "4c", 0.25, 0.25, 0.25]]}}, "values": {"volume_Å3_per_atom": 29.47, "density_g_per_cm3": 4.19, "formation_energy_eV_per_atom": -0.27, "cohesive_energy_eV_per_atom": 3.34, "band_gap_eV": 1.5, "least_direct_gap_eV": 2.03, "formation_energy_with_spin_orbit_eV_per_atom": -0.268, "band_gap_with_spin_orbit_eV": 1.29, "magnetic_order": "none"}, "measured": ["Measured at an unlisted temperature: a = 6.135 Å (Wyckoff, Crystal Structures, volume 1, 1963; COD 9008832). The relaxed volume is 2.1% larger.", "The calculation began from the structure of COD 1010152 (Owen and Preston, Proceedings of the Physical Society of London, 1923, doi:10.1088/1478-7814/36/1/339)."], "notes_on_the_results": {"notes": ["Relaxed AlSb: space group F-43m, 2 atoms in the primitive cell, 29.47 Å³ per atom, 4.19 g/cm³", "Neighbours: Al has 4 Sb at 2.68 Å [tetrahedron]. Sb has 4 Al at 2.68 Å [tetrahedron].", "Formation energy: −0.270 eV per atom, from fcc Al (space group Fm-3m) and rhombohedral Sb (space group R-3m).", "Magnetism: no moments survive from a start with parallel spins.", "Band gap (r²SCAN): 1.50 eV, indirect, from Γ to a point near k = (0.89, 0, 0). The least direct gap is 2.03 eV, at Γ. Here k is in the reciprocal axes of the conventional cell.", "Band gap in r²SCAN, with spin–orbit coupling: 1.29 eV, against 1.50 eV without it. With it the least direct gap is 1.83 eV.", "In r²SCAN the coupling raises the formation energy by 0.002 eV per atom, to −0.268."]}, "run_times": {"this_calculation": ["r²SCAN single point, 3 runs (2 atoms): from 1 s (5×5×5 k-mesh) to 3 s (6×6×6 k-mesh, spin-polarised) on 4 vCPUs (Intel Xeon), summing to 6 s.", "r²SCAN relaxation (2 atoms, 6×6×6 k-mesh, 4 steps): 4 s on 4 vCPUs (Intel Xeon).", "r²SCAN single point with band energies, 2 runs (2 atoms, 6×6×6 k-mesh): 1 s (bands at 19 k-points) and 2 s (bands at 46 k-points) on 4 vCPUs (Intel Xeon).", "r²SCAN+SOC single point with band energies, 2 runs (2 atoms, 5×5×5 k-mesh): 2 s (bands at 9 k-points) and 6 s (with a search for the band edges over many further k-points) on 4 vCPUs (Intel Xeon).", "Together these used 84 vCPU-seconds."]}}